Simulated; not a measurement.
{"formula": "CsSr2IO6", "space_group": "R3", "property": "band gap", "method": {"name": "HSE06, without phonons or spin–orbit coupling, but for the values that name the coupling", "program": "dft", "known_error": "In our tests on crystals other than halides to which it gave 4 to 6 eV, HSE06 missed 14 measured band gaps by 0.4 eV on average, nearly always too narrow, and 28 edges of absorption by as much, either way."}, "notes": ["The change that spin–orbit coupling makes to the gap is from HSE06 made self-consistent with it.", "Coordinates of k are in the reciprocal axes of the conventional cell."], "values": {"band_gap_eV": 4.29, "gap_type": "indirect, but nearly direct", "valence_top_at": "zone-boundary point k = (0, 0, 1.5)", "conduction_bottom_at": "Γ", "least_direct_gap_eV": 4.31, "least_direct_gap_at": "Γ", "band_gap_with_spin_orbit_eV": 4.3, "least_direct_gap_with_spin_orbit_eV": 4.32}, "structure": {"cell": {"a": 6.115, "c": 16.694}, "sites": [["Cs", "3a", 0, 0, 0], ["Sr", "3a", 0, 0, 0.2175], ["Sr", "3a", 0, 0, 0.7473], ["I", "3a", 0, 0, 0.5495], ["O", "9b", 0.042, 0.2782, 0.4877], ["O", "9b", 0.1337, 0.7399, 0.2862]], "relaxed_in": "r²SCAN", "starting_structure": "a calculated one from the Alexandria database"}, "ground_state": {"method": "r²SCAN", "program": "dft", "energy_above_hull_meV_per_atom": 69, "band_gap_eV": 3.16, "band_gap_with_spin_orbit_eV": 3.17, "magnetic_order": "none"}, "run_times": {"this_property": ["HSE06 single point with band energies, 2 runs (10 atoms): 8 s (3×3×3 k-mesh, bands at 3 k-points) and 12 s (25 k-points, bands at 1 k-point) on 16 vCPUs.", "HSE06+SOC single point with band energies (10 atoms, 25 k-points, bands at 1 k-point): 36 s on 16 vCPUs (AMD EPYC).", "Together these used 15 vCPU-minutes."]}}